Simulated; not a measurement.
{"formula": "MgIn2S4", "space_group": "Fd-3m", "property": "point defect", "of": {"defect": "Li on Mg's site"}, "method": {"name": "DD-RSH-CAM supercell at one k-point, with the atoms held where r²SCAN left them after a search in PBEsol, and corrected for its size", "program": "VASP 6.6.1, with our DFT code for the band gap and the permittivities, and pydefect 0.10.1 for the correction", "known_error": "Four deep acceptors' levels were 0.4 to 1.2 eV deeper than measured."}, "notes": ["This Li has no valence electron left to give once the defect's charge is −1, so at +3 the further holes are on the host's atoms. Only the nearest neighbours are listed, so longer bonds may be left out.", "The remaining notes are on the crystal's structure and ground state.", "The gap in r²SCAN is typically 20 to 30% too narrow, by our tests."], "caution": "Some of these results are doubtful; see the notes after them.", "structure": {"origin_choice": 2, "cell": {"a": 10.8}, "sites": [["Mg", "8a", 0.125, 0.125, 0.125], ["In", "16d", 0.5, 0.5, 0.5], ["S", "32e", 0.257, 0.257, 0.257]], "relaxed_in": "r²SCAN", "starting_structure": "a calculated one from the Materials Project"}, "values": {"host_band_gap_eV": 3.33, "stable_charges": null, "transition_levels": [{"charges": "+3/-1", "above_valence_band_eV": null, "below_conduction_band_eV": null}]}, "ground_state": {"method": "r²SCAN", "program": "our DFT code", "energy_above_hull_meV_per_atom": 0, "magnetic_order": "none"}, "notes_on_the_results": {"notes": ["Charges from +3 to −1 were calculated, in a supercell of 56 atoms whose images lie 10.8 Å apart. There, at one mean-value k-point, away from Γ, VASP relaxed 23 defect structures with PBEsol, and then, with r²SCAN, the best at each charge that the defect held. A relaxation stops, often at its first step in the second functional, once it is predicted to gain under 4 meV more in the first or 8 meV in the second, and that gain is counted. One that runs out of steps may have up to 50 meV left. The size correction (after Kumagai and Oba) uses a static permittivity of 11.4.", "VASP then ran DD-RSH-CAM on five of the defect's structures and on the perfect cell, with the atoms held. Those are the states that were stable in r²SCAN or might become so, and the hybrid hasn't tested any other charge. The valence-band top is the perfect cell's highest level, moved by r²SCAN's step from its k-point to the true top, and the gap of 3.3 eV is DD-RSH-CAM's by our DFT code. DD-RSH-CAM's share of exact exchange falls from 100% at short range to 18% at long range, which is the inverse of the crystal's electronic permittivity, and is half way between at 0.4 Å.", "As the Fermi level rises through the gap, the defect's charge seems to go from +3 to −1. (+3/−1) isn't settled: at a charge of +2, no state was found that holds its electron, but with a calculated band mass of 0.44 free-electron masses that would be bound too tightly for a hydrogen-like model. Whatever that state's energy, the charges +3 and +1 cross 1.38 eV above the valence-band top and 1.95 eV below the conduction-band bottom. The charge of −1 may not be stable at all, since the state at a charge of +2 may lie lower.", "Counting from the valence-band top, the study from r²SCAN's energies, in HSE06's gap of 2.7 eV, has (+3/−1) unsettled at 0.68 eV.", "At a charge of −1, it has 4 S at 2.45 to 2.50 Å, where Mg had 4 S at 2.47 Å. At a charge of +3, it has 5 S at 2.35 to 2.86 Å, where Mg had 4 S at 2.47 Å, and lies 1.8 Å off the site, and one S atom has moved 2.4 Å off its site, and two S have formed a bond of 2.08 Å.", "These further numbers aren't settled. By DD-RSH-CAM's own states, at +3, +1, 0 and −1, (+3/−1) lies 1.07 eV above the valence-band top.", "The remaining notes are on the crystal's structure and ground state.", "Only estimates put some other structures of this formula higher, so one may still be lower. They rest partly on a stored DFT result in our DFT code's r²SCAN+rVV10, shifted by a fit to the scale of our DFT code's r²SCAN, and partly on a structure that a learned potential relaxed, and DFT didn't."]}, "run_times": {"this_property": ["Our DFT code, r²SCAN DFPT permittivity and Born charges with their ground state (14 atoms, 4×4×4 k-mesh, further k-points of its own for the field's response): 12 s on 16 vCPUs (AMD EPYC).", "Our DFT code, RPA@r²SCAN dielectric matrix at one q-point with its ground state (14 atoms, 1 k-point, 1,314 empty bands, 150 eV screening cutoff): 23 s on 16 vCPUs (Intel Xeon).", "Our DFT code, DD-RSH-CAM single point (14 atoms, 3×3×3 k-mesh): 14 s on 16 vCPUs (Intel Xeon 6975P-C).", "Our DFT code, DD-RSH-CAM's screened stand-in single point with band energies (14 atoms, 3×3×3 k-mesh, bands at 1 k-point): 25 s on 16 vCPUs (AMD EPYC).", "Our DFT code, r²SCAN single point (14 atoms, 3×3×3 k-mesh): 3 s on 4 vCPUs (Intel Xeon 6975P-C).", "Our DFT code, HSE06 single point with band energies (14 atoms, 3×3×3 k-mesh, bands at 1 k-point): 76 s on 16 vCPUs (AMD EPYC).", "Our DFT code, r²SCAN single point with band energies (14 atoms, 4×4×4 k-mesh, bands at 4 k-points): 6 s on 4 vCPUs (AMD EPYC).", "Our DFT code, r²SCAN DFPT Γ-point phonons, permittivity and Born charges with their ground state (14 atoms, 4×4×4 k-mesh, further k-points of its own for the field's response): 32 s on 16 vCPUs (AMD EPYC).", "pydefect, finite-size charge corrections, 31 runs: 2 to 4 s each on 4 vCPUs, summing to 81 s.", "Its runs, timed or not, include those on the perfect crystal, and the semilocal search for the defect's structures."]}}